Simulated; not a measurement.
{"formula": "CuMn5Br12", "space_group": "C2/m", "property": "effective masses", "method": {"name": "r²SCAN+U+rVV10 without spin–orbit coupling or phonons, as the bare bands' conductivity masses, averaged over each edge's carriers at 300 K", "program": "The DFT code and BoltzTraP2 26.3.1"}, "notes": ["The layers lie in the ab plane.", "A carrier's mass is the harmonic mean over directions.", "The distance to the next band is the least at one k-point, among the states within 0.1 eV of the edge.", "The moments are held in their order, which a real crystal may have lost at 300 K. Another order, even of nearly the same energy, can halve or double a heavy mass.", "Values are capped at 50 mₑ. A heavier mass is only rough, and the interpolation's noise can make it far too light.", "The calculated cell is nearly 6 copies of a smaller one. That folds the bands, so the next band can be the same one, brought from another wavevector.", "These masses can depend strongly on the U, and with the same U two codes differed by a quarter in one of our tests. Real carriers in such a crystal may hop as small polarons, which are left out.", "The remaining notes are on the crystal's structure and ground state.", "r²SCAN binds monovalent Cu in halides too weakly against divalent Cu and the metal, by 0.3 to 0.5 eV for each Cu atom in our tests against measurement. So it makes the real CuCl, CuBr and CuI unstable, and halides with less Cu too stable.", "r²SCAN+U+rVV10 can choose the wrong magnetic order, or give one to a crystal that really has none."], "caution": "Some of these results are doubtful; see the notes after them.", "values": {"electron_mass_mₑ": 39, "electron_masses_by_direction_mₑ": {"along b": 29, "at 11° from a": 30, "at 11° from the normal to the ab plane": "over 50"}, "electron_mass_within_layers_mₑ": 30, "electron_density_of_states_mass_mₑ": 11, "effective_density_of_conduction_states_at_300_K_per_cm3": 8.5e+20, "distance_to_the_next_conduction_band_of_its_spin_eV": 3.09, "hole_mass_mₑ": 5.9, "hole_masses_by_direction_mₑ": {"along b": 3.5, "at 5° from a": 6.4, "at 5° from the normal to the ab plane": 15}, "hole_mass_within_layers_mₑ": 4.6, "hole_density_of_states_mass_mₑ": 6.1, "effective_density_of_valence_states_at_300_K_per_cm3": 3.8e+20, "distance_to_the_next_valence_band_of_its_spin_eV": 0.03}, "structure": {"cell": {"a": 6.574, "b": 11.582, "c": 12.618, "beta": 81.1}, "sites": [["Cu", "2a", 0, 0, 0], ["Mn", "2d", 0, 0.5, 0.5], ["Mn", "4g", 0, 0.3278, 0], ["Mn", "4h", 0, 0.1675, 0.5], ["Br", "4i", 0.1298, 0, 0.6219], ["Br", "4i", 0.2718, 0, 0.113], ["Br", "8j", 0.1295, 0.3335, 0.6232], ["Br", "8j", 0.2064, 0.1643, 0.878]], "relaxed_in": "r²SCAN+U+rVV10 (U = 1.7 eV on Mn)", "starting_structure": "a guess, made by putting other elements into another crystal's structure, and relaxing or resizing it with learned potentials"}, "ground_state": {"method": "r²SCAN+U+rVV10", "program": "dft", "energy_above_hull_meV_per_atom": 14, "magnetic_order": "antiferromagnetic"}, "notes_on_the_results": {"notes": ["Electrons: 28.8 mₑ along b, 29.5 at 11° from a and 110 at 11° from the normal to the ab plane, with a harmonic mean of 38.6. Within the layers the mass runs from 28.8 mₑ along b to 30.3 along a, with a harmonic mean of 29.5. Their density-of-states mass, with all bands and valleys, is 10.5 mₑ. At the edge's own wavevector, the next band of its spin lies 3.23 eV higher. Among the states within 0.1 eV of the edge, that vertical distance falls to about 3.09 eV.", "The gap of these bands, 0.48 eV, is well under HSE06's, 1.60, but HSE06 can overstate the gaps of such compounds, so either may be the nearer.", "The real crystal may be a metal, without these band edges.", "The remaining notes are on the crystal's structure and ground state.", "The crystal has moments on Cu, which has no U, and in our tests on such compounds the gap in r²SCAN+U+rVV10 was typically a third of HSE06's."], "on_the_method": {"known_error": "We have no test on magnets or on bands as narrow as its electrons' and holes', whose masses depend strongly on the functional and the U, and whose real carriers often hop as small polarons."}}, "run_times": {"this_property": ["r²SCAN+U+rVV10 single point with band energies, 8 runs (36 atoms, 48 k-points, spin-polarised): from 27 s (bands at 24 k-points) to 5.9 min (bands at 160 k-points) on 16 vCPUs, summing to 24 min.", "BoltzTraP2, band interpolation and Boltzmann transport (36 atoms, 20 bands, 239 irreducible k-points): 4 s on 4 vCPUs (Intel Xeon).", "Together these used 6.3 vCPU-hours."]}}